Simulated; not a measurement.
{"formula": "Sr3Mn2O8", "space_group": "R-3m", "property": "magnetic ground state among collinear orders", "method": {"name": "r²SCAN+U (U = 1.7 eV on Mn)", "program": "dft", "known_error": "On oxides and halides with a U in our tests, it told rightly whether a magnet has a net moment or is an antiferromagnet in 158 of 184, missed measured ordered moments by 0.3 μB on average, and gave an order to 10 of 11 that really have none. Its competing phases and elements may have used one too. Put on one zero, their energies agreed within 0.13 meV per atom in nine of ten, but about one magnetic run in fifty ended in another state."}, "notes": ["The moments are spins alone, and a site's is that within a sphere whose radius is about 0.4 of its atom's shortest bond.", "A label such as O2 counts that element's sites, in the structure's order.", "In our tests on oxides, the gap in r²SCAN with a U missed measured ones by 0.5 eV on average, and was about as often too wide as too narrow."], "caution": "Some of these results are doubtful; see the notes after them.", "values": {"magnetic_order": "antiferromagnetic", "kind_of_order_is_decided_in_this_method": true, "net_moment_μB_per_formula_unit": 0.0, "site_moments_μB": {"Mn": [1.52, -1.52], "O2": [0.03, -0.03]}, "list_of_orders": [{"order": "the ground state's order (spins opposed in all of the Mn–Mn pairs at 3.80 Å and 2/3 at 4.35 Å)", "energy_meV_per_magnetic_atom": -4.1}, {"order": "spins opposed in all of the Mn–Mn pairs at 3.80 Å and 1/3 at 4.35 Å", "energy_meV_per_magnetic_atom": -3.9}, {"order": "spins opposed in all of the Mn–Mn pairs at 3.80 Å and all at 4.35 Å", "energy_meV_per_magnetic_atom": -3.5}, {"order": "spins opposed in all of the Mn–Mn pairs at 3.80 Å and none at 4.35 Å", "energy_meV_per_magnetic_atom": -2.8}, {"order": "parallel spins", "energy_meV_per_magnetic_atom": 0}]}, "structure": {"cell": {"a": 5.523, "c": 20.246}, "sites": [["Sr", "3a", 0, 0, 0], ["Sr", "6c", 0, 0, 0.2044], ["Mn", "6c", 0, 0, 0.4062], ["O", "6c", 0, 0, 0.3238], ["O", "18h", 0.1661, 0.8339, 0.5651]], "relaxed_in": "r²SCAN+U (U = 1.7 eV on Mn)", "starting_structure": "a guess, made by putting other elements into another crystal's structure, and relaxing or resizing it with learned potentials"}, "ground_state": {"method": "r²SCAN+U", "program": "dft", "energy_above_hull_meV_per_atom": 30}, "notes_on_the_results": {"notes": ["By their coarse meshes of k-points, the list's energies can be several meV off.", "Spins are opposed in all of the Mn–Mn pairs at 3.80 Å and in 2/3 at 4.35 Å.", "This is the lowest state found from nine collinear starts. The list's distances and energies, per Mn, are from rougher runs with fewer k-points, on the structure relaxed from parallel spins. With the full k-points, and relaxed only where that promised a gain, this state lies 4.1 meV per Mn below parallel spins. Relaxing this order promised next to no gain, so its structure is the one to which the parallel start relaxed. The list leaves out further states, from −1.7 up.", "The electrons with a U may settle in several states, and this is the lowest that a search found in this cell."]}}